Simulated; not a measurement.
{"formula": "Te2Se", "space_group": "P6_3mc", "property": "point defect", "of": {"defect": "N on Se's site"}, "method": {"name": "HSE06 supercell at one k-point, with the atoms held where r²SCAN+rVV10 left them after a search in PBEsol, and corrected for its size", "program": "VASP 6.6.1, with our DFT code for the band gap and the permittivities, and pydefect 0.10.1 for the correction"}, "notes": ["Charges from +3 to −1 were calculated, in a supercell of 48 atoms whose images lie 10.8 Å apart. There, at one mean-value k-point, away from Γ, VASP relaxed 17 defect structures with PBEsol, and then, with r²SCAN+rVV10, the best at each charge that the defect held. A relaxation stops, often at its first step in the second functional, once it is predicted to gain under 4 meV more in the first or 8 meV in the second, and that gain is counted. One that runs out of steps may have up to 50 meV left. The size correction (after Kumagai and Oba) uses a static permittivity of 18 to 194 by axis.", "Only the nearest neighbours are listed, so longer bonds may be left out.", "The remaining notes are on the crystal's structure and ground state.", "Without spin–orbit coupling, a narrow gap in r²SCAN+rVV10 of a compound of Sb, Te, Hg or Tl can be too wide as well as too narrow.", "With spin–orbit coupling a gap in r²SCAN+rVV10 is usually too narrow, so it needn't be nearer the real one than the gap without."], "caution": "Some of these results are doubtful; see the notes after them.", "structure": {"cell": {"a": 4.07, "c": 12.738}, "sites": [["Te", "2a", 0, 0, 0], ["Te", "2b", "1/3", "2/3", 0.1472], ["Se", "2b", "1/3", "2/3", 0.7738]], "relaxed_in": "r²SCAN+rVV10", "starting_structure": "a calculated one from the Open Quantum Materials Database"}, "values": {"host_band_gap_eV": 0.8}, "ground_state": {"method": "r²SCAN+rVV10", "program": "our DFT code", "energy_above_hull_meV_per_atom": 56, "magnetic_order": "none"}, "notes_on_the_results": {"notes": ["VASP then ran HSE06 on five of the defect's structures and on the perfect cell, with the atoms held. Those are the states that were stable in r²SCAN or might become so, and the hybrid hasn't tested any other charge. The valence-band top is the perfect cell's highest level, moved by r²SCAN's step from its k-point to the true top, and the gap of 0.8 eV is HSE06's by our DFT code. These values leave out spin–orbit coupling, which narrows the ground state's gap by 0.31 eV.", "As the Fermi level rises through the gap, the defect's charge goes from +3 to −1. (+3/−1) lies 0.53 eV above the valence-band top and 0.27 eV below the conduction-band bottom. It takes more than one electron at once (negative U), and there the charge +2 lies 0.26 eV higher by a hydrogen-like estimate, +1 lies 0.53 eV higher by a hydrogen-like estimate and 0 lies 0.53 eV higher by a hydrogen-like estimate.", "Counting from the valence-band top, the study from r²SCAN+rVV10's energies, in the same gap, has (+3/−1) at 0.34 eV.", "At a charge of −1, it has 3 Te at 2.18 Å, where Se had 3 Te at 2.85 Å, and lies 0.8 Å off the site. At a charge of +3, it has 3 Te at 2.04 to 2.26 Å, where Se had 3 Te at 2.85 Å (of which 1 Te is now 3.13 Å away), and lies 0.8 Å off the site, and one Te atom has moved 1.9 Å towards the defect's site.", "At a charge of +3, HSE06 leaves a force of 0.8 eV/Å, net of any in the perfect cell, on an atom, so that state might gain up to some tenths of an eV by relaxing.", "The remaining notes are on the crystal's structure and ground state.", "The crystal's relaxation began in space group Cmc2_1 with 6 atoms in the primitive cell, and ended within 0.03 Å of the higher symmetry of space group P6_3mc.", "The crystal lies 56 meV per atom above another structure of this formula, one from our own calculations in space group C2, whose strongest bonds, judged by their lengths, form chains."], "on_the_method": {"known_error": "Only two deep acceptors' levels were checked, which were 0.06 and 0.13 eV deeper than measured."}}, "run_times": {"this_property": ["Our DFT code, r²SCAN single point, 2 runs (6 atoms): 11 s (48 k-points) and 18 s (243 k-points) on 4 vCPUs (AMD EPYC).", "Our DFT code, r²SCAN single point with band energies, 4 runs (6 atoms, 128 k-points): from 14 s (bands at 10 k-points) to 35 s (bands at 147 k-points) on 4 vCPUs (AMD EPYC), summing to 93 s.", "Our DFT code, HSE06 single point with band energies (6 atoms, 96 k-points, bands at 9 k-points): 2.6 min on 16 vCPUs (AMD EPYC).", "Our DFT code, r²SCAN single point with band energies (6 atoms, 96 k-points, bands at 4 k-points): 12 s on 4 vCPUs (AMD EPYC).", "Our DFT code, r²SCAN DFPT Γ-point phonons, permittivity and Born charges with their ground state (6 atoms, 243 k-points, 784-point k-mesh for the density and further k-points of its own for the field's response): 1.7 min on 16 vCPUs (AMD EPYC).", "pydefect, finite-size charge corrections, 22 runs: 2 to 4 s each on 4 vCPUs (AMD EPYC), summing to 63 s.", "Its runs, timed or not, include those on the perfect crystal, and the semilocal search for the defect's structures."]}}